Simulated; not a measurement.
{"formula": "MgIn2Te4", "space_group": "I-4", "property": "Seebeck coefficient against doping and temperature", "of": {"carriers": "electrons"}, "method": {"name": "Boltzmann equation at a constant relaxation time, on r²SCAN's bands with spin–orbit coupling and without rVV10", "program": "The DFT code and BoltzTraP2 26.3.1", "known_error": "In our only tests with gaps over 1 eV in r²SCAN, on three oxides and TiCoSb, whose gaps reach 2.2 eV, it fell short of all 14 measured coefficients, typically by a third."}, "notes": ["BoltzTraP2 interpolated the bands from 215 k-points that symmetry leaves distinct, and misses further points near the edges by about 1 meV.", "Each mass is that of one parabolic band with as many electrons and the same conductivity or Seebeck coefficient.", "The values without an axis are for grains of all orientations side by side.", "While one sign of carrier conducts, the coefficient depends on how the relaxation time changes with energy, and not on its length. The second set of values has scattering in proportion to the density of states, which in doped crystals missed measurements by more, nearly always falling short, and sometimes had the wrong sign.", "Doping only moves the Fermi level in the static crystal's bands, which is crude at 10²¹ per cm³. Phonon drag and polarons are left out, and whether the crystal can be so doped or so heated isn't calculated.", "The remaining notes are on the crystal's structure and ground state.", "The gap in r²SCAN+rVV10 is typically 20 to 30% too narrow, by our tests.", "With spin–orbit coupling a gap in r²SCAN+rVV10 is usually too narrow, so it needn't be nearer the real one than the gap without."], "values": {"net_doping_per_cm3": [1e+18, 1e+19, 1e+20, 1e+21], "seebeck_coefficient_microvolt_per_K": {"300 K": [-314, -172, -111, -49], "600 K": [-527, -342, -199, -93], "900 K": [-642, -447, -269, -128]}, "seebeck_coefficient_with_scattering_by_density_of_states_microvolt_per_K": {"300 K": [-222, -53, 13, -6], "600 K": [-357, -167, -24, -9], "900 K": [-457, -262, -89, -18]}, "seebeck_coefficient_by_axis_microvolt_per_K": {"a": {"300 K": [-318, -177, -115, -51], "600 K": [-535, -350, -206, -96], "900 K": [-650, -455, -276, -132]}, "c": {"300 K": [-303, -158, -99, -33], "600 K": [-497, -312, -171, -74], "900 K": [-607, -412, -236, -105]}}, "conductivity_over_relaxation_time_1e18_per_ohm_m_s": {"300 K": [0.13, 1.1, 6.8, 39], "600 K": [0.075, 0.71, 5.7, 37], "900 K": [0.052, 0.51, 4.7, 34]}, "conductivity_over_relaxation_time_by_axis_1e18_per_ohm_m_s": {"a": {"300 K": [0.14, 1.2, 8.2, 51], "600 K": [0.088, 0.84, 7.0, 48], "900 K": [0.064, 0.63, 5.8, 44]}, "c": {"300 K": [0.095, 0.77, 4.2, 15], "600 K": [0.048, 0.45, 3.2, 15], "900 K": [0.028, 0.28, 2.4, 14]}}, "undoped_seebeck_coefficient_microvolt_per_K": {"900 K": -208}, "undoped_seebeck_coefficient_with_scattering_by_density_of_states_microvolt_per_K": {"900 K": -599}, "undoped_seebeck_coefficient_by_axis_microvolt_per_K": {"a": {"900 K": -318}, "c": {"900 K": 132}}, "undoped_conductivity_over_relaxation_time_1e18_per_ohm_m_s": {"900 K": 0.00067}, "undoped_conductivity_over_relaxation_time_by_axis_1e18_per_ohm_m_s": {"a": {"900 K": 0.00076}, "c": {"900 K": 0.00049}}, "undoped_carriers_of_each_sign_per_cm3": {"900 K": 7800000000000000.0}, "fermi_level_above_the_conduction_band_bottom_eV": {"300 K": [-0.02, 0.06, 0.16, 0.34], "600 K": [-0.15, -0.02, 0.12, 0.32], "900 K": [-0.32, -0.14, 0.05, 0.29]}, "conductivity_mass_in_electron_masses": {"300 K": [0.22, 0.26, 0.41, 0.72], "600 K": [0.38, 0.4, 0.49, 0.76], "900 K": [0.54, 0.55, 0.6, 0.83]}, "seebeck_mass_in_electron_masses": {"300 K": [0.25, 0.35, 0.88, 1.6], "600 K": [0.65, 0.71, 1.0, 1.7], "900 K": [1.1, 1.1, 1.2, 1.6]}, "highest_power_factor_over_relaxation_time_1e10_W_per_m_K2_s": {"300 K": 9.4, "600 K": 32, "900 K": 56}, "doping_at_that_power_factor_per_cm3": {"300 K": 3e+20, "600 K": 8e+20, "900 K": 9e+20}, "seebeck_coefficient_at_that_power_factor_microvolt_per_K": {"300 K": -78, "600 K": -100, "900 K": -134}, "with_a_coefficient_of_at_least_100_microvolt_per_K": {"highest_power_factor_over_relaxation_time_1e10_W_per_m_K2_s": {"300 K": 9.0}, "doping_at_that_power_factor_per_cm3": {"300 K": 1e+20}, "seebeck_coefficient_at_that_power_factor_microvolt_per_K": {"300 K": -101}}, "gap_of_these_bands_eV": 1.46}, "structure": {"cell": {"a": 6.28, "c": 12.486}, "sites": [["Mg", "2a", 0, 0, 0], ["In", "2b", 0, 0, 0.5], ["In", "2c", 0, 0.5, 0.25], ["Te", "8g", 0.2273, 0.273, 0.6359]], "relaxed_in": "r²SCAN+rVV10", "starting_structure": "a calculated one from the Materials Project"}, "ground_state": {"method": "r²SCAN+rVV10", "program": "dft", "energy_above_hull_meV_per_atom": 0, "magnetic_order": "none"}, "notes_on_the_results": {"notes": ["The bands have a gap of 1.46 eV, against a gap of 1.73 eV without spin–orbit coupling.", "Within 0.3 eV of their bottom, the conduction bands have minima at Γ (one valley), at the zone-boundary point k = (0, 0, 1) (one valley, 0.11 eV higher), at the zone-boundary point k = (0.5, 0.5, 0) (2 valleys, 0.12 eV higher) and at the zone-boundary point k = (0, 0, 1) (one valley, 0.19 eV higher). Here k is in the reciprocal axes of the conventional cell. Valleys with a barrier of under 15 meV between them count as one.", "The undoped values hang on the gap, and the coefficient above all on the assumption that electrons and holes have the same relaxation time. At 900 K they hold only for a perfect crystal, since a real one's defects can outnumber so few carriers. At 300 and 600 K the gap is too wide for the sums to give them.", "The highest power factor is sought among the dopings of 10¹⁷ to 10²¹ per cm³ that give the coefficient the carriers' own sign, and leave the Fermi level within 0.5 eV of the gap. At 300 K its coefficient is under 100 μV/K in size, so the carriers' own conduction of heat would leave a poor thermoelectric."]}, "run_times": {"this_property": ["r²SCAN single point, 2 runs (7 atoms): 8 s (36 k-points) and 12 s (144 k-points) on 4 vCPUs (AMD EPYC).", "r²SCAN single point with band energies, 2 runs (7 atoms, 36 k-points): 11 s (bands at 13 k-points) and 16 s (bands at 49 k-points) on 4 vCPUs (AMD EPYC).", "r²SCAN+SOC single point with band energies, 3 runs (7 atoms, 36 k-points): from 13 s (bands at 26 k-points) to 39 s (bands at 115 k-points) on 16 vCPUs (AMD EPYC), summing to 80 s.", "r²SCAN+SOC single point with band energies (7 atoms, 36 k-points, bands at 3 k-points): 15 s on 4 vCPUs (AMD EPYC).", "BoltzTraP2, band interpolation and Boltzmann transport (7 atoms, 16 bands, 215 irreducible k-points): 11 s on 4 vCPUs (AMD EPYC).", "BoltzTraP2, band interpolation and search for valleys (7 atoms, 16 bands, 215 irreducible k-points): 7 s on 4 vCPUs (AMD EPYC).", "Together these used 27 vCPU-minutes."]}}